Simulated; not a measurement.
{"formula": "FeV(PO4)2F2", "space_group": "P-1", "property": "band gap", "method": {"name": "HSE06, without phonons or spin–orbit coupling", "program": "dft", "known_error": "In our tests on 44 magnetic insulators of 3d metals, HSE06 missed the measured gap, mostly an edge of absorption, by 0.7 eV on average, and was usually too wide."}, "notes": ["Whether the gap is direct is judged in the zone of the magnetic cell, which is twice as large as the crystal's primitive cell and folds its bands.", "Excitations within a partly filled d shell can absorb light far below this gap.", "The remaining notes are on the crystal's structure and ground state.", "r²SCAN+U can choose the wrong magnetic order, or give one to a crystal that really has none."], "values": {"band_gap_eV": 2.53, "gap_type": "indirect", "least_direct_gap_eV": 2.58, "sizes_of_the_largest_moments_within_atomic_spheres_μB": {"Fe": 4.09}}, "structure": {"cell": {"a": 4.977, "b": 5.143, "c": 7.241, "alpha": 69.37, "beta": 70.36, "gamma": 87.84}, "sites": [["Fe", "1a", 0, 0, 0], ["V", "1h", 0.5, 0.5, 0.5], ["P", "2i", 0.1336, 0.3692, 0.2484], ["O", "2i", 0.1387, 0.1248, 0.1794], ["O", "2i", 0.1633, 0.6486, 0.5766], ["O", "2i", 0.1843, 0.6525, 0.0759], ["O", "2i", 0.3612, 0.3373, 0.3566], ["F", "2i", 0.3587, 0.1873, 0.7445]], "relaxed_in": "r²SCAN+U (U = 2.5 eV on Fe and 1 eV on V)", "starting_structure": "a calculated one from the Alexandria database"}, "ground_state": {"method": "r²SCAN+U", "program": "dft", "energy_above_hull_meV_per_atom": 41, "band_gap_eV": 1.6, "magnetic_order": "antiferromagnetic"}, "run_times": {"this_property": ["HSE06 single point with band energies (28 atoms, 3×3×3 k-mesh, bands at 7 k-points, spin-polarised): 53 s on 16 vCPUs (AMD EPYC)."]}}